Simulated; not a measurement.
{"formula": "CaFeAl11", "space_group": "C2/m", "property": "plasma frequency and Fermi velocity", "method": {"name": "r²SCAN", "program": "The DFT code and BoltzTraP2 26.3.1", "known_error": "In our tests on 28 metals, its plasma frequencies missed the measured ones by 13% in the median and were mostly too high, most of all in the magnets Fe and FeSn, at 1.7 and 2.6 times the measured."}, "notes": ["BoltzTraP2 interpolated the bands from 15338 irreducible k-points. The sums over the Fermi surface are at 300 K, without spin–orbit coupling. The plasma frequency is Drude's, unscreened. All electrons are taken to have one mean free path λ, which isn't calculated. Correlations that make electrons heavier are left out.", "These are the figures of the magnetic order that is given, and can change much with that order.", "The remaining notes are on the crystal's structure and ground state.", "r²SCAN puts the magnetic metals Cr, Fe and Co too low in energy beside many of their compounds, so one that has been made can seem unstable, most of all where that element is among its competing phases.", "r²SCAN can give a metal moments that are too large, or that the real one lacks, and can choose the wrong order."], "values": {"plasma_frequency_eV": 4.08, "rms_fermi_velocity_1e5_m_per_s": 5.14, "resistivity_times_mean_free_path_1e-16_ohm_m2": 17.1, "lowest_plasma_frequency_eV": 3.07, "highest_plasma_frequency_eV": 4.5, "resistivity_times_mean_free_path_along_best_axis_1e-16_ohm_m2": 14.2, "resistivity_times_mean_free_path_along_worst_axis_1e-16_ohm_m2": 27.3}, "structure": {"cell": {"a": 5.169, "b": 12.715, "c": 7.039, "beta": 110.33}, "sites": [["Ca", "2a", 0, 0, 0], ["Fe", "2d", 0, 0.5, 0.5], ["Al", "2c", 0, 0, 0.5], ["Al", "4e", 0.25, 0.25, 0], ["Al", "8j", 0.1042, 0.3919, 0.2288], ["Al", "8j", 0.1894, 0.1729, 0.3603]], "relaxed_in": "r²SCAN", "starting_structure": "a calculated one from the Alexandria database"}, "ground_state": {"method": "r²SCAN", "program": "dft", "energy_above_hull_meV_per_atom": 39, "magnetic_order": "antiferromagnetic"}, "notes_on_the_results": {"notes": ["The plasma frequency is 4.50 eV at 3° from [10−1], 4.49 at 15° from [101] and 3.07 along b, with a root mean square of 4.08. On their own k-mesh, these sums have 0.40 states per eV and atom at the Fermi level.", "The resistivity times λ is 14.2 × 10⁻¹⁶ Ω m² at 13° from [101], 14.8 at 5° from [10−1] and 27.3 along b, with a harmonic mean of 17.1."]}, "run_times": {"this_property": ["r²SCAN single point with band energies, 56 runs (26 atoms, 216 k-points, spin-polarised): from 36 s (bands at 54 k-points) to 2.3 min (bands at 568 k-points) on 16 vCPUs, summing to 77 min.", "BoltzTraP2, band interpolation and Boltzmann transport, 5 runs (26 atoms, 22 bands): from 5 s (54 irreducible k-points) to 56 s (2,631 irreducible k-points) on 4 vCPUs (AMD EPYC), summing to 90 s.", "BoltzTraP2, band interpolation and Boltzmann transport, 2 runs (26 atoms, 22 bands): 2.7 min (7,324 irreducible k-points) and 16 min (15,338 irreducible k-points) on 32 vCPUs (AMD EPYC).", "Together these used 31 vCPU-hours."]}}